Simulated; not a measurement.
{"formula": "BaCrF6", "space_group": "C2/m", "property": "vacancy", "of": {"defect": "Ba vacancy", "charge": 0}, "method": {"name": "r²SCAN+U (U = 1 eV on Cr) supercell, relaxed in a fixed cell", "program": "dft", "known_error": ""}, "notes": ["It is in a ferromagnetic supercell of 72 atoms that repeats every 10.3 Å.", "In the compound the chemical potential of Ba is at most its element's, and wherever it is lower, the vacancy costs less by as much.", "Only the neutral defect was calculated, though in a crystal with a gap a charged one may cost less.", "The remaining notes are on the crystal's structure and ground state.", "In our tests on five chlorides and bromides, the gap in r²SCAN with a U was up to 1.5 eV too narrow. We have tested no fluoride, whose gap may be several eV too narrow.", "r²SCAN+U can choose the wrong magnetic order, or give one to a crystal that really has none.", "With a U, an order of the d orbitals can distort a crystal far more than it really does."], "caution": "The crystal's structure or ground state is in some doubt; see the notes after the results.", "values": {"formation_energy_with_its_atom_put_in_its_element_eV": 12.88, "element_as": "bcc Ba (space group Im-3m)", "change_of_net_moment_muB": -2.0}, "structure": {"cell": {"a": 6.433, "b": 7.43, "c": 4.774, "beta": 102.79}, "sites": [["Ba", "2a", 0, 0, 0], ["Cr", "2d", 0, 0.5, 0.5], ["F", "4i", 0.2289, 0, 0.577], ["F", "8j", 0.0949, 0.3299, 0.7697]], "relaxed_in": "r²SCAN+U (U = 1 eV on Cr)", "starting_structure": "a measured one from the Crystallography Open Database"}, "ground_state": {"method": "r²SCAN+U", "program": "dft", "energy_above_hull_meV_per_atom": 0, "magnetic_order": "ferromagnetic", "kind_of_order_is_decided_in_this_method": false}, "notes_on_the_results": {"notes": ["Relaxing moves the nearest atoms: 12 F by 0.05 to 0.15 Å outwards. The distances that shorten by 0.4 Å or more, to under 3.6 Å, are 7 F–F from 3.74 to 3.27 Å and 12 F–F from 3.80 to 3.35 Å.", "The crystal's gap in r²SCAN+U is 1.07 eV, and the vacancy leaves 2.0 empty states in it, about 0.5 eV above the valence band, and 2.0 empty states about 0.1 eV above the valence band.", "If Ba's charge in the crystal is +2, as was assumed, its vacancy leaves two holes. A U can hold them on single atoms, so relaxations were started with them on chosen atoms, and with none chosen. In the lowest, they go partly to 2 Cr at 3.6 Å from the empty site. The moment within those atoms' spheres is 1.1 μB, against 1.6 in the crystal. Every start ended in that state. No start put a lone hole on a single anion. Other placements may be lower.", "A learned potential (PET-OMat) gave DFT its first guess, and found no other low minimum by pushing the atoms around this vacancy. Two further starting structures for DFT had a new bond between two of the vacancy's anions. Those gave no clearly lower form.", "The remaining notes are on the crystal's structure and ground state.", "The crystal's relaxation began in space group R-3m with 8 atoms in the primitive cell, and didn't keep that symmetry.", "Learned potentials relaxed some other structures of this formula and put them higher, and DFT didn't calculate them, so one may still be lower.", "The magnetic order is undecided, since the lowest states are too close to rank with confidence.", "The gap depends on the order: in r²SCAN+U and on the same k-points, another state, with opposed spins and no net moment, has a gap that is 0.10 eV wider."]}, "run_times": {"this_property": ["The learned potential PET-OMat, relaxations of a supercell with a vacancy (71 atoms, 1 defect position): 71 s on 16 vCPUs (AMD EPYC).", "r²SCAN+U relaxation in a fixed cell, 10 runs (8 k-points, spin-polarised): from 1.8 min (72 atoms, 6 steps) to 9.8 min (71 atoms, 11 steps) on 16 vCPUs, summing to 56 min.", "r²SCAN+U single point (8 atoms, 72 k-points, spin-polarised): 18 s on 4 vCPUs (Intel Xeon).", "r²SCAN+U single point, 3 runs (spin-polarised): from 15 s (8 atoms, 243 k-points) to 81 s (72 atoms, 3×3×3 k-mesh) on 16 vCPUs, summing to 2.8 min.", "Together these used 16 vCPU-hours.", "Its runs, timed or not, include those on the perfect crystal, but not any shared ones behind its element's energy."]}}